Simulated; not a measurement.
{"film": "amorphous In–Si–Zn oxide (In:Si:Zn = 3:1:2)", "defect": "an oxygen vacancy", "series": "Oxygen vacancies in amorphous In–Si–Zn oxide (In:Si:Zn = 3:1:2), from site to site", "method": "Plane-wave PAW DFT in our DFT code, at the one k-point (¼, ¼, ¼) and at the film's own fixed lattice. r²SCAN found the structures, with the middle of a smooth cutoff at 330 eV in the searches and then at 540 eV. HSE06, DD-PBE0 and HISS are single points at those structures, at 510 eV. DD-PBE0 has 1/ε∞ = 0.282 of exact exchange, by the film's calculated ε∞, and HISS is a double range-separated hybrid. An even number of electrons was relaxed without spin, and then tested for a lower magnetic state in r²SCAN, but in the hybrids only at saddles with a narrow gap. \"HSE06, relaxed\" is no single point, but has each structure converged again in HSE06. At each charge DFT relaxed starting structures about the site, and for a full shell that stayed there a learned potential proposed more. The lowest form at the site was taken, which needn't be the lowest in the cell. Where hops were searched, it then settled, step by step, into any lower minimum that it reaches with its electrons kept, either over less than 0.2 eV or, if that minimum is no hop away, by a way no higher than its lowest hop. Values are for the settled form unless they say otherwise. A vacancy lies at that O site of the perfect film which is left over when all O are matched to those by the least movement, so it can move while trapped electrons stay on some of the same metals. An ionised one often settles at another site, and its main level then includes that move. Annealing, which wasn't done, would let an ionised one find lower sites and the glass close up further about it, and so raise its levels. Where no other start held two electrons, some moved metals or an O by 1 to 3 Å to make room for them, and how fast such a form arises is unknown. A formation energy has the Fermi level at the conduction edge, counts O from ½O₂ and H from ½H₂ at rest, and has Kumagai and Oba's correction for a charge's images. A level (q/q′) is the Fermi level at which those charges tie. Levels are counted from the same method's conduction edge in the perfect cell, with its atoms at rest, so a negative one is in the gap and a positive one in the band. That edge is at Γ, from a 2×2×2 mesh. Electrons that spread over more than a quarter of the atoms are the band's, and give no value. Atoms' shares and charges, lengths and harmonic wavenumbers are r²SCAN's. A free energy adds the ideal gas and three modes for each atom that comes or goes, and no other change in the film's vibrations or edges. To see whether the glass itself had relaxed, each full shell's form was undone, with any missing O put back in the best of up to 25 holes. A form one hop away wasn't, and may include such a gain. It's the end of one of the lowest few hops, and others may end lower. A metal counts as bonded to O and to H within 2.65 and 2.45 Å for In, 2.15 and 1.95 Å for Si and 2.5 and 2.25 Å for Zn. A bond to O is broken or made if it passes that by 0.15 Å on both sides. Coordinates are in Å from the O, the vacant site, the H or the middle of two H.", "film's_making": "The film is modelled by 6 cubic and periodic cells of 145 atoms, with no surface and no hydrogen of their own. They're fully oxidised (In at +3, Si at +4, Zn at +2), so no cation dopes them, and they have no carriers. A learned potential cooled each from a melt, at 30 K/ps from 1,900 to 700 K, at no pressure. Its cations began mixed at random, and cells so small can't show whether they would separate. r²SCAN relaxed the cells to zero pressure, though a cube keeps a shear stress, mostly of 1 to 2 GPa, and aged them: it put a vacancy (neutral, and +2) or a proton at each O, or a hydride beside each metal atom, relaxed, undid that and relaxed again, and kept forms that were over 0.04 eV lower with no O–O or metal–metal bond. A wider search can still find lower ones. A sputtered or ALD film isn't made so, and its structure may differ.", "known_errors": "A random sample of defects was repeated, across some tens of amorphous oxides of In or Sn with various other cations. At the same structures, 34 r²SCAN levels differed in VASP by 0.03 eV, and 70 formation energies by 0.05 (root mean squares; 2 and 4% of the gap). From each method's conduction edge, 136 levels lay on average 0.53 eV higher in r²SCAN than in the RPA with G₀W₀'s edge, and 0.38 higher in HSE06 (20 and 14% of G₀W₀'s gap). DD-PBE0's and HISS's differed from the RPA's by 2 and 4% of it (root mean squares), though their gaps are 19 and 23% wider. None of those was a one-electron level, or that of a hydroxyl's own search. The following tests are of the same methods in amorphous In–Ga–Zn oxides, and not in this film. At 34 sites r²SCAN's search was repeated with twice the effort and another seed. Of their 60 forms, 49 kept their energy within 0.05 eV. Seven came out lower, by up to 0.4 eV (about 30% of r²SCAN's gap), and four higher, by up to 0.75. Forms in five compositions were relaxed again in cells eight times as large, in r²SCAN at the lower cutoff and with no new search. Some bare vacancies then gave their electrons to the band, and fell by 0.4 to 1.5 eV (30% of r²SCAN's gap or more), so the small cell can hold forms that a film wouldn't. They were all three neutral ones whose filled level lay within 0.3 eV of the conduction edge, three of 13 from there to 0.7, and seven of nine at +1 within 0.6, but none of 13 deeper forms. With electrons kept at the defect, 39 levels moved by 0.05 eV (root mean square; 4% of that gap), and 81 formation energies by 0.06, but 20 others, in which more than five atoms move over 0.5 Å, by 0.18 (15%). Where the ionised vacancy barely stays at its site, how far it settles depends on the search. ", "lab_check": "Nothing that this method gives for defects in this film has been checked against measurements. Against six measured amorphous oxides with Sn or Mg, HSE06's gaps were on average 31% too narrow, and HISS's and DD-PBE0's 12 and 15% off (root mean squares). What follows is of the same method in oxides of In, Ga and Zn alone. We found no measured thermodynamic level or formation energy of this defect in an amorphous film, so those and their trends with composition are unchecked. In crystalline ZnO, each method makes the vacancy deep, with no stable +1 charge, as is observed. Its filled level's depth there was 32% (1.0 eV) less than its absorption peak's energy in HSE06, which misses our bar of 0.8 eV, and 9 to 11% less in DD-PBE0 and HISS. With no bar set, 53 neutral vacancies' filled levels in amorphous InGaZnO₄ were compared with the mean optical depths of states in two sorts of transistor, which were put down to vacancies only by comparison with DFT. On average HSE06's were 17 and 31% too shallow, DD-PBE0's 36 and 13% too deep, and HISS's within 15%. HSE06's gap of amorphous InGaZnO₄ is 21% under measured ones, and DD-PBE0's and HISS's are 8 to 9% over.", "cell": {"atoms": "In30 Si10 Zn20 O85", "side_Å": 12.18, "film's_density_g/cm³": 5.81}, "site": "cell 6, site 130 (In3Zn), an O that was chosen at random, apart from its cell's others", "that_O_in_the_perfect_film": {"its_metals_(and_how_many_O_each_has)": "Zn at 2.04 Å (5 O), In at 2.14 Å (6 O), In at 2.21 Å (6 O), In at 2.26 Å (6 O)", "Bader_charge_e": -1.3, "electron's_potential_energy_over_the_mean_at_O_eV": 0.3, "atoms_within_3.5_Å_xyz": "O 0.00 0.00 0.00; Zn -1.41 1.13 0.95; In -0.44 -1.98 -0.69; In -0.06 0.87 -2.03; In 1.58 0.43 1.55; O 0.11 1.95 1.89; O -0.41 -2.44 1.41; O -0.23 -1.15 -2.70; O 0.52 2.68 -1.24; O 1.81 -2.10 -1.17; O -2.16 1.25 -1.92; O 2.27 0.53 -2.22; Si -0.49 -1.55 2.81; O 1.07 -1.10 2.96; O -1.59 -0.37 2.91; O -3.28 0.49 0.67; O 3.15 1.26 0.50; O -2.54 -2.08 -1.15"}, "cell's_gap_eV": {"r²SCAN": 1.38, "HSE06": 2.5, "DD-PBE0": 3.51, "HISS": 3.37, "HSE06, relaxed": 2.57}, "calculated_static_permittivity_in_the_correction": 13.3, "charges": [{"charge": "+2", "starting_structures": "31, of which 2 went to another place or bonding", "film's_change": {"furthest_move": "In by 1.40 Å", "move_over_0.5_Å": "3 In, 14 O and 3 Zn", "bonds_broken": "4 In–O and 7 Zn–O", "bonds_made": "5 In–O, 1 Si–O and 4 Zn–O"}, "atoms_within_3.5_Å_xyz": "O -0.99 -0.47 -1.98; O -0.21 -2.00 1.23; In -0.64 -2.19 -0.85; O 0.18 1.52 1.91; Zn -1.60 1.25 1.41; In 1.85 0.23 1.95; In -0.29 1.41 -2.31; O 0.58 2.59 -0.96; O 1.48 -1.95 -1.51; O 2.11 0.64 -2.35; Si -0.52 -1.51 2.80; O -3.21 0.49 0.85; O -1.68 -0.39 3.01; In -3.29 -0.12 -1.14", "formation_energy_eV": {"r²SCAN": 3.21, "HSE06": 3.23, "DD-PBE0": 4.07, "HISS": 3.99, "HSE06, relaxed": 3.32}, "of_which_the_images'_correction_in_r²SCAN_eV": 0.41}, {"charge": "+1", "starting_structures": "6, of which 6 gave electrons to the conduction band", "no_form": "r²SCAN found none here, and the hybrids weren't tried."}, {"charge": "0", "starting_structures": "35, of which 10 gave electrons to the conduction band", "trapped_electrons": {"of_the_highest_filled_level": "In with 3 O has 24% (and gains 0.92 e), In with 5 O has 6% (and gains 0.17 e), Zn with 4 O has 5% (and gains 0.10 e)", "closest_of_those_metals": "In–In at 2.87 Å, against 3.17 in the perfect film"}, "film's_change": {"furthest_move": "Zn by 0.87 Å", "move_over_0.5_Å": "1 Zn, 1 In and 4 O", "bonds_broken": "3 In–O and 3 Zn–O", "bonds_made": "2 In–O and 3 Zn–O"}, "atoms_within_3.5_Å_xyz": "In -0.44 0.79 -1.30; In -0.52 -2.04 -0.89; Zn -1.60 1.14 1.31; O -0.18 -2.17 1.24; O 0.16 1.66 1.88; In 1.77 0.27 1.88; O -0.16 -1.06 -2.75; O 0.44 2.66 -1.23; O 1.86 -1.99 -1.19; Si -0.53 -1.56 2.75; O 3.07 1.17 0.56; O 2.38 0.62 -2.26; O -1.69 -0.41 2.87; O -2.50 1.50 -1.76; O -2.63 -2.09 -0.81", "trapped_electrons'_Kohn–Sham_level_eV": {"r²SCAN": -0.43, "HSE06": -0.94, "DD-PBE0": -1.81, "HISS": -1.38, "HSE06, relaxed": -1.01}, "formation_energy_eV": {"r²SCAN": 4.1, "HSE06": 3.79, "DD-PBE0": 3.84, "HISS": 4.1, "HSE06, relaxed": 3.78}}], "level_(+2/0)_from_the_conduction_edge_eV": {"r²SCAN": 0.44, "HSE06": 0.28, "DD-PBE0": -0.12, "HISS": 0.06, "HSE06, relaxed": 0.23}, "stable_charge_at_the_conduction_edge,_before_any_hop": {"r²SCAN": "+2", "HSE06": "+2", "DD-PBE0": "0", "HISS": "+2", "HSE06, relaxed": "+2"}, "those_methods_agree_on_it": false, "notes": ["At charge 0, r²SCAN's search found a way under 0.2 eV high on which it gives electrons to the conduction band."], "note_on_the_runs": "A run of rough relaxations has up to four, with the time of all and the steps of the longest.", "run_times": ["rough r²SCAN relaxations of a search, in our DFT code, 45 runs (144 to 145 atoms): 35 to 1,193 s each on 4 vCPUs (AMD EPYC, Intel Xeon).", "relaxations with a learned potential, and not DFT, 2 runs (144 atoms): 8 to 12 s each on one shared H100.", "r²SCAN relaxation and single point, in our DFT code, 5 runs (144 to 145 atoms): 186 to 391 s each on 8 vCPUs (AMD EPYC, Intel Xeon).", "single points in HSE06, DD-PBE0, HISS, with the search for lower states, in our DFT code (144 atoms): 454 s on 16 vCPUs (AMD EPYC).", "HSE06 relaxation and single point, in our DFT code (144 atoms): 288 s on 16 vCPUs (AMD EPYC).", "single points in HSE06, DD-PBE0, HISS, with the search for lower states, in our DFT code, 2 runs (144 to 145 atoms): 33 to 34 s each on one H100.", "HSE06 relaxation and single point, in our DFT code, 2 runs (144 to 145 atoms): 20 to 22 s each on one H100.", "the molecule O₂ in each method, in our DFT code (2 atoms): 42 s on one H200.", "r²SCAN force constants by finite differences, in our DFT code (145 atoms): 129 s on 8 vCPUs (AMD EPYC).", "single points in r²SCAN, HSE06, DD-PBE0, HISS, with the search for lower states, in our DFT code (145 atoms): 102 s on one H100.", "single points in HSE06, with the search for lower states, in our DFT code (145 atoms): 30 s on one H100."]}